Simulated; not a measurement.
{"material": "amorphous SiO₂/largely crystalline HfO₂ with an oxide layer of 50% La and 50% Sc", "family": "dipole layers between amorphous silica and largely crystalline hafnia", "design": {"dopant": "La", "codopant": "Sc", "share": 50}, "added_cations_1e14_per_cm2": {"La": 3.63, "Sc": 3.63}, "method": "Learned potentials made this structure. NEP89 quenched the two films, and PET-MAD relaxed them, and then, with every mass set to 25 u, melted the middle of the stack at 5000 K, held it at 3200 K for 4.5 ps, cooled it to 1400 K in 9 ps and then to 100 K, and relaxed it. r²SCAN at 500 eV (PAW, Γ point, dipole correction) then relaxed it for up to 12 steps, towards 0.12 eV/Å. Atoms tagged 0 stayed where the potentials put them, and those tagged 2 moved as one body. The undoped stacks' and crystalline oxides' values were calculated beforehand in the DFT code, with the same PAW files. A threshold shift is the vacuum step of a blank, which is the same stack with a layer of HfO₂, less this stack's.", "check_against_measurements": "This method missed its check: for six elements, differences between mean shifts were 0.32 V off, where 0.25 was allowed and predicting no change gives 0.44. That supports a large change's direction, and not its size. The other quantities are unchecked. Measured with Sc alone, in other stacks: −0.05 V for a whole film of its oxide, with fixed charge taken out (Adachi et al., ECS Transactions 11(4), 157, 2007).", "limits": "There is no silicon channel, gate metal or fixed charge, and the layer was put at the interface by hand. The potentials have no explicit long-range electrostatics. PET-MAD's energies favour large dipoles more than r²SCAN's do, so it probably exaggerates differences between layers. The slab's free faces can set its gap. The melt's height is fixed by an assumed volume for each oxide, which the added thickness mostly repeats.", "note": "This is one small glass. Its step scatters from glass to glass by 0.6 to 1.2 V, depending on the layer, so only the mean of many is a prediction. A state's shares are as the DFT code divides it among the atoms, and another division would give other shares.", "zero_of_the_shifts": "The blank only adds HfO₂ to HfO₂, which should shift nothing, yet its vacuum step lies 0.26 ± 0.05 V from that of the stack with no layer, for an unknown cause. So the zero of these shifts is unsure by about that much, and those from the blank were mostly more negative than the measured ones.", "threshold_shift_of_all_cells_V": {"mean": -0.437, "standard_error": 0.065, "cells": 128, "mean_from_the_stack_with_no_layer": -0.172}, "r2SCAN": {"vacuum_step_hafnia_less_silica_eV": -1.258, "slab_gap_eV": 4.28, "highest_filled_state_shares": {"Si": 0.0, "O": 0.95, "Hf": 0.03, "La": 0.0, "Sc": 0.01}, "lowest_empty_state_shares": {"Si": 0.01, "O": 0.33, "Hf": 0.19, "La": 0.36, "Sc": 0.11}, "threshold_shift_V": -1.144, "largest_force_left_eV_per_angstrom": 0.058, "dopants": {"La": {"effective_coordination_number": 6.84, "oxygen_bond_angstrom": 2.499, "share_of_its_oxygens_on_Si": 0.52, "share_of_its_oxygens_on_Hf": 0.48}, "Sc": {"effective_coordination_number": 5.4, "oxygen_bond_angstrom": 2.121, "share_of_its_oxygens_on_Si": 0.59, "share_of_its_oxygens_on_Hf": 0.41}}, "Si_O_Si_bridges": 41, "oxygens_on_one_Si": 14, "O_O_bonds": 0}, "structure_from_the_learned_potentials": {"cell_angstrom": [10.5, 10.5, 29.0], "elements": "Si O O O O O Si Si Si O O Si O O O O Si O Si O O Si Si O O O Si O O Si O O Si Si O Si O Si O O Si Si Si O O O O O Si O O O O O O O O O Si O O O Si O Si O Si O O O Si O Hf Hf Hf O O O O O O O O O O O O Hf Hf Hf O O Hf Hf Hf O Hf Hf O Hf Hf O O O O O Hf O O O Hf Hf O Hf O O O Hf O Hf O O O O O O O O Hf O O O O O O Hf Hf Hf O Hf O O O O La O Sc La O O O O O O Sc O O Sc La Sc La O O O", "tags": "11100010111010010101100000010100011110001100100101010010101101101001010122221122211221111112112221212121112211112111221221111222221221212221112211111111111111111111", "positions_angstrom": [[8.276, 4.349, 11.03], [9.058, 5.227, 9.903], [4.613, 10.199, 9.934], [1.648, 9.165, 5.654], [3.771, 7.743, 5.276], [7.476, 1.032, 5.917], [9.97, 1.698, 11.383], [8.667, 5.42, 8.33], [5.162, 5.578, 15.663], [8.879, 2.851, 11.155], [5.2, 2.629, 11.542], [5.131, 8.196, 6.063], [2.834, 10.068, 14.803], [7.151, 5.95, 8.21], [3.136, 3.356, 7.219], [6.411, 5.872, 16.651], [9.757, 3.975, 6.308], [5.542, 0.228, 12.436], [4.71, 3.02, 7.191], [2.888, 3.535, 12.242], [2.012, 4.113, 9.541], [0.182, 9.459, 6.27], [2.316, 7.725, 5.972], [6.136, 0.165, 7.939], [9.752, 8.157, 5.932], [8.655, 4.036, 7.496], [6.038, 0.501, 6.379], [2.833, 9.53, 11.858], [9.465, 2.635, 5.502], [1.772, 3.908, 11.157], [4.958, 1.707, 6.253], [1.26, 6.576, 5.553], [10.224, 6.617, 6.117], [3.968, 9.027, 10.853], [9.31, 1.71, 15.599], [5.955, 2.788, 10.125], [5.217, 6.922, 14.733], [5.891, 5.716, 7.221], [1.317, 1.88, 8.521], [0.708, 3.971, 7.025], [6.173, 0.03, 9.537], [5.55, 1.781, 12.894], [0.189, 0.71, 8.679], [9.818, 6.382, 7.689], [7.423, 9.231, 13.305], [0.458, 9.828, 7.846], [9.933, 0.17, 5.554], [6.824, 1.431, 10.012], [9.016, 1.282, 6.27], [0.876, 2.531, 11.363], [6.062, 6.858, 6.047], [10.219, 0.57, 10.217], [9.345, 1.273, 7.891], [4.539, 5.926, 8.113], [3.557, 7.743, 9.928], [2.402, 7.455, 7.582], [8.266, 5.083, 12.484], [9.585, 5.311, 5.379], [1.144, 5.892, 13.132], [5.442, 4.15, 14.926], [4.741, 8.423, 7.634], [5.147, 8.353, 11.883], [8.812, 5.318, 14.024], [5.104, 2.772, 8.735], [6.423, 9.411, 12.069], [5.697, 9.625, 5.556], [1.774, 3.389, 8.09], [1.051, 5.305, 11.619], [5.662, 4.224, 6.621], [6.822, 4.133, 10.332], [3.788, 7.325, 8.389], [7.012, 9.496, 10.523], [4.393, 4.503, 23.284], [7.893, 9.756, 23.302], [6.143, 1.839, 22.188], [7.893, 0.724, 21.91], [0.921, 7.344, 18.112], [6.699, 0.667, 15.768], [6.145, 8.461, 23.672], [4.394, 3.25, 21.7], [7.897, 8.505, 21.717], [2.613, 5.664, 13.778], [0.319, 2.328, 17.635], [6.141, 5.65, 23.717], [6.14, 0.404, 23.724], [2.808, 9.569, 18.934], [6.114, 1.901, 20.037], [2.731, 6.136, 17.978], [4.492, 8.556, 19.583], [6.447, 6.025, 18.631], [6.286, 7.354, 20.118], [4.393, 0.723, 21.902], [9.789, 6.043, 18.476], [0.897, 3.028, 19.475], [4.393, 9.757, 23.299], [0.893, 0.724, 21.903], [0.893, 4.504, 23.29], [7.688, 3.069, 19.512], [4.395, 8.503, 21.716], [6.105, 0.616, 17.746], [7.892, 4.503, 23.288], [0.958, 7.482, 13.413], [2.643, 0.407, 23.72], [9.123, 9.564, 15.581], [6.107, 9.771, 19.474], [8.48, 4.106, 15.043], [2.645, 7.093, 22.197], [9.64, 3.211, 23.663], [9.527, 2.254, 20.008], [4.272, 1.98, 13.865], [4.259, 2.928, 19.42], [1.03, 8.689, 19.615], [9.646, 8.463, 23.673], [8.093, 8.92, 19.528], [0.357, 4.879, 19.534], [2.814, 4.284, 18.778], [7.894, 5.978, 21.904], [9.642, 1.842, 22.192], [8.557, 6.772, 14.669], [9.645, 7.094, 22.198], [2.645, 5.652, 23.717], [2.665, 7.256, 20.056], [9.974, 9.908, 19.322], [9.669, 7.444, 20.08], [3.69, 5.292, 16.331], [2.644, 3.212, 23.655], [0.888, 3.251, 21.706], [9.644, 0.406, 23.724], [2.643, 1.84, 22.186], [7.893, 3.251, 21.702], [4.53, 6.94, 18.324], [9.643, 5.652, 23.718], [0.895, 5.976, 21.904], [2.558, 1.992, 20.09], [0.894, 8.502, 21.716], [9.774, 0.498, 17.203], [0.893, 9.758, 23.298], [6.144, 7.094, 22.196], [6.142, 3.209, 23.657], [2.953, 9.693, 16.757], [8.17, 4.924, 18.891], [2.642, 7.811, 16.286], [4.394, 5.976, 21.899], [2.643, 8.464, 23.67], [6.998, 8.326, 15.691], [7.012, 2.054, 13.564], [7.023, 2.783, 15.546], [0.164, 7.777, 15.644], [5.75, 4.342, 19.344], [10.472, 5.103, 13.976], [0.91, 9.927, 16.943], [8.012, 10.272, 17.958], [0.06, 5.352, 16.737], [1.693, 2.875, 14.833], [8.414, 0.477, 14.205], [9.88, 0.936, 12.798], [7.297, 2.455, 17.634], [0.015, 3.456, 15.802], [3.37, 7.99, 13.779], [3.364, 3.825, 14.274], [2.142, 1.093, 13.186], [4.427, 1.737, 17.856], [8.049, 7.504, 18.025], [4.964, 9.464, 17.115]]}, "structure_after_r2SCAN": {"cell_angstrom": [10.5, 10.5, 29.0], "elements": "Si O O O O O Si Si Si O O Si O O O O Si O Si O O Si Si O O O Si O O Si O O Si Si O Si O Si O O Si Si Si O O O O O Si O O O O O O O O O Si O O O Si O Si O Si O O O Si O Hf Hf Hf O O O O O O O O O O O O Hf Hf Hf O O Hf Hf Hf O Hf Hf O Hf Hf O O O O O Hf O O O Hf Hf O Hf O O O Hf O Hf O O O O O O O O Hf O O O O O O Hf Hf Hf O Hf O O O O La O Sc La O O O O O O Sc O O Sc La Sc La O O O", "tags": "11100010111010010101100000010100011110001100100101010010101101101001010122221122211221111112112221212121112211112111221221111222221221212221112211111111111111111111", "positions_angstrom": [[8.24, 4.36, 11.012], [9.052, 5.213, 9.893], [4.603, 10.204, 9.898], [1.648, 9.165, 5.654], [3.771, 7.743, 5.276], [7.476, 1.032, 5.917], [9.956, 1.73, 11.35], [8.667, 5.42, 8.33], [5.177, 5.566, 15.426], [8.837, 2.862, 11.168], [5.159, 2.585, 11.497], [5.131, 8.196, 6.063], [2.792, 10.093, 14.684], [7.151, 5.95, 8.21], [3.136, 3.356, 7.219], [6.411, 5.82, 16.43], [9.757, 3.975, 6.308], [5.524, 0.187, 12.397], [4.71, 3.02, 7.191], [2.887, 3.533, 12.147], [2.035, 4.145, 9.494], [0.182, 9.459, 6.27], [2.316, 7.725, 5.972], [6.136, 0.165, 7.939], [9.752, 8.157, 5.932], [8.655, 4.036, 7.496], [6.038, 0.501, 6.379], [2.813, 9.548, 11.791], [9.465, 2.635, 5.502], [1.763, 3.934, 11.092], [4.958, 1.707, 6.253], [1.26, 6.576, 5.553], [10.224, 6.617, 6.117], [3.957, 9.031, 10.811], [9.176, 1.722, 15.475], [5.949, 2.776, 10.113], [5.236, 6.941, 14.551], [5.891, 5.716, 7.221], [1.317, 1.88, 8.521], [0.708, 3.971, 7.025], [6.17, 0.029, 9.525], [5.523, 1.744, 12.844], [0.189, 0.71, 8.679], [9.818, 6.382, 7.689], [7.433, 9.193, 13.221], [0.458, 9.828, 7.846], [9.933, 0.17, 5.554], [6.831, 1.425, 10.008], [9.016, 1.282, 6.27], [0.838, 2.585, 11.281], [6.062, 6.858, 6.047], [10.204, 0.581, 10.208], [9.345, 1.273, 7.891], [4.539, 5.926, 8.113], [3.536, 7.74, 9.916], [2.402, 7.455, 7.582], [8.194, 5.134, 12.435], [9.585, 5.311, 5.379], [1.117, 5.929, 13.0], [5.471, 4.148, 14.688], [4.741, 8.423, 7.634], [5.13, 8.335, 11.821], [8.797, 5.35, 13.945], [5.104, 2.772, 8.735], [6.411, 9.374, 12.013], [5.697, 9.625, 5.556], [1.774, 3.389, 8.09], [1.038, 5.336, 11.498], [5.662, 4.224, 6.621], [6.79, 4.132, 10.321], [3.788, 7.325, 8.389], [7.006, 9.474, 10.474], [4.351, 4.414, 23.0], [7.851, 9.667, 23.018], [6.101, 1.75, 21.903], [7.851, 0.635, 21.625], [0.845, 7.338, 17.853], [6.622, 0.539, 15.617], [6.103, 8.373, 23.387], [4.352, 3.162, 21.415], [7.855, 8.416, 21.432], [2.578, 5.68, 13.645], [0.301, 2.295, 17.402], [6.099, 5.562, 23.432], [6.098, 0.316, 23.439], [2.775, 9.562, 18.798], [6.069, 1.807, 19.729], [2.654, 6.099, 17.714], [4.481, 8.486, 19.264], [6.415, 5.932, 18.391], [6.261, 7.28, 19.845], [4.351, 0.634, 21.618], [9.762, 5.989, 18.223], [0.876, 3.006, 19.219], [4.351, 9.669, 23.014], [0.851, 0.636, 21.618], [0.851, 4.416, 23.005], [7.655, 3.024, 19.274], [4.354, 8.414, 21.431], [6.067, 0.569, 17.634], [7.85, 4.414, 23.003], [0.936, 7.517, 13.254], [2.601, 0.319, 23.436], [9.166, 9.601, 15.456], [6.1, 9.709, 19.33], [8.476, 4.137, 14.96], [2.603, 7.004, 21.912], [9.598, 3.122, 23.378], [9.495, 2.185, 19.718], [4.254, 1.961, 13.815], [4.198, 2.872, 19.142], [0.997, 8.67, 19.347], [9.604, 8.375, 23.388], [8.049, 8.832, 19.305], [0.339, 4.854, 19.296], [2.776, 4.215, 18.489], [7.852, 5.89, 21.62], [9.6, 1.753, 21.907], [8.576, 6.802, 14.598], [9.603, 7.006, 21.913], [2.603, 5.563, 23.433], [2.606, 7.177, 19.744], [9.901, 9.856, 19.128], [9.63, 7.36, 19.819], [3.689, 5.264, 16.064], [2.602, 3.123, 23.37], [0.847, 3.162, 21.421], [9.602, 0.318, 23.439], [2.601, 1.752, 21.901], [7.851, 3.163, 21.418], [4.498, 6.807, 18.089], [9.601, 5.563, 23.433], [0.853, 5.887, 21.619], [2.519, 1.936, 19.816], [0.852, 8.413, 21.431], [9.714, 0.47, 17.061], [0.851, 9.669, 23.014], [6.102, 7.005, 21.911], [6.1, 3.121, 23.372], [2.93, 9.781, 16.638], [8.157, 4.837, 18.592], [2.654, 7.869, 16.154], [4.353, 5.888, 21.614], [2.601, 8.375, 23.385], [6.983, 8.344, 15.608], [7.008, 2.015, 13.454], [7.044, 2.751, 15.391], [0.168, 7.821, 15.474], [5.736, 4.254, 19.127], [10.446, 5.132, 13.829], [0.904, 9.94, 16.875], [7.947, 10.182, 17.74], [0.208, 5.305, 16.548], [1.663, 2.858, 14.67], [8.39, 0.45, 14.083], [9.91, 0.958, 12.757], [7.252, 2.376, 17.422], [-0.0, 3.421, 15.629], [3.348, 7.993, 13.7], [3.346, 3.834, 14.172], [2.139, 1.106, 13.044], [4.32, 1.616, 17.609], [8.028, 7.437, 17.776], [4.906, 9.352, 17.108]]}, "run_times": ["melt and quench of 2 cells with the learned potential PET-MAD, 64 runs (164 atoms): 2,180 to 5,998 s each on 4 vCPUs (AMD EPYC, Intel Xeon).", "r²SCAN relaxation, 128 runs (164 atoms): 141 to 934 s each on 16 vCPUs (AMD EPYC, Intel Xeon).", "HSE06 single point, 4 runs (164 atoms): 595 to 769 s each on 16 vCPUs (AMD EPYC, Intel Xeon)."]}